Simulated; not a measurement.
{"formula": "Fe3GaGe2", "space_group": "P6/mmm", "property": "phonon spectrum", "method": {"name": "harmonic phonons by finite displacements in r²SCAN", "program": "The DFT code for the forces and phonopy 4.13 for the interpolation, with our own scripts for the force constants and sums", "known_error": "In our tests on crystals that r²SCAN makes magnetic metals, the highest optical frequency at Γ, without any longitudinal shift, was typically 4% from the measured one and at worst 19% (12 crystals), but it gave a stable ferromagnet (hcp Co) a large imaginary mode in two programs."}, "notes": ["The force constants are from frozen waves at 12 distinct wavevectors, on a superlattice that is at least 16 Å across.", "The electrons are smeared by 0.15 eV, which weakens any anomaly that comes from the Fermi surface.", "The sums over the modes are given whether or not the crystal survives to each temperature, and leave out anharmonicity, thermal expansion, the electrons' part and the spins' part.", "The k-points can move a metal's low modes far: in our tests a denser mesh raised one by half in one metal, and made a large imaginary one real in another.", "An instability that the Fermi surface causes between the calculated wavevectors could be missed, as could a weak one to a uniform strain.", "The Debye temperature is that of a Debye spectrum with the same mean frequency, and can lie far from the usual one, which rests on the sound waves.", "The dispersion's lines are in the reciprocal axes of the conventional cell, and run from Γ up to the wave that doubles the primitive cell. A point with * is interpolated, which is least sure for the lowest branches, and can make a real mode imaginary.", "The remaining notes are on the crystal's structure and ground state.", "r²SCAN puts the magnetic metals Cr, Fe and Co too low in energy beside many of their compounds, so one that has been made can seem unstable, most of all where that element is among its competing phases.", "r²SCAN can give a metal moments that are too large, or that the real one lacks, and can choose the wrong order."], "values": {"has_imaginary_modes": false, "highest_frequency_cm-1": 321, "optical_frequencies_at_gamma_cm-1": [115, 135, 135, 163, 163, 202, 202, 229, 231, 231, 266, 289, 301, 301, 315], "frequencies_at_zone_boundary_cm-1": {"A": [88, 88, 116, 116, 116, 147, 147, 196, 196, 199, 230, 239, 272, 277, 277, 303, 303, 319], "L": [88, 112, 121, 135, 140, 149, 187, 196, 200, 201, 243, 245, 256, 259, 277, 282, 298, 316], "M": [88, 94, 97, 127, 147, 148, 149, 161, 197, 201, 230, 252, 256, 261, 281, 297, 300, 301]}, "dispersion_cm-1": {"(ζ, 0, 0)": {"ζ = 0": [0, 0, 0, 115, 135, 135, 163, 163, 202, 202, 229, 231, 231, 266, 289, 301, 301, 315], "ζ = 1/8*": [27, 33, 56, 113, 136, 141, 159, 161, 204, 206, 211, 230, 250, 265, 291, 300, 301, 313], "ζ = 1/4": [53, 62, 101, 108, 140, 150, 157, 160, 182, 205, 228, 230, 262, 266, 294, 294, 301, 309], "ζ = 3/8*": [77, 82, 103, 123, 146, 147, 158, 159, 185, 201, 230, 244, 256, 277, 278, 296, 301, 303], "ζ = 1/2": [88, 94, 97, 127, 147, 148, 149, 161, 197, 201, 230, 252, 256, 261, 281, 297, 300, 301]}, "(ζ, ζ, 0)": {"ζ = 0": [0, 0, 0, 115, 135, 135, 163, 163, 202, 202, 229, 231, 231, 266, 289, 301, 301, 315], "ζ = 1/6*": [61, 73, 107, 108, 139, 152, 157, 166, 174, 210, 228, 229, 263, 270, 294, 294, 296, 307], "ζ = 1/4": [89, 95, 103, 124, 134, 145, 160, 161, 187, 214, 228, 234, 271, 278, 283, 285, 293, 300], "ζ = 1/3*": [98, 102, 119, 119, 129, 129, 161, 177, 177, 217, 227, 257, 257, 277, 284, 284, 292, 292], "ζ = 1/2": [88, 94, 97, 127, 147, 148, 149, 161, 197, 201, 230, 252, 256, 261, 281, 297, 300, 301]}, "(0, 0, ζ)": {"ζ = 0": [0, 0, 0, 115, 135, 135, 163, 163, 202, 202, 229, 231, 231, 266, 289, 301, 301, 315], "ζ = 1/8*": [29, 29, 60, 121, 134, 134, 160, 160, 202, 202, 228, 239, 239, 267, 293, 302, 302, 310], "ζ = 1/4": [55, 55, 100, 129, 129, 146, 154, 154, 200, 200, 221, 256, 256, 269, 296, 303, 304, 304], "ζ = 3/8*": [77, 77, 113, 121, 121, 149, 149, 191, 197, 197, 207, 270, 271, 271, 271, 304, 304, 314], "ζ = 1/2": [88, 88, 116, 116, 116, 147, 147, 196, 196, 199, 230, 239, 272, 277, 277, 303, 303, 319]}}, "density_of_states": {"bin_width_cm-1": 20, "percent_of_modes": [0, 0, 1, 2, 7, 6, 10, 12, 4, 8, 7, 5, 9, 11, 11, 8, 0]}, "mean_frequency_cm-1": 201, "mean_frequency_by_element_cm-1": {"Fe": 237, "Ga": 164, "Ge": 165}, "debye_temperature_of_the_mean_frequency_K": 385, "widest_gap_cm-1": 0, "zero_point_energy_meV_per_atom": 37.4, "vibrational_free_energy_meV_per_atom": {"50 K": 37, "100 K": 35, "200 K": 20, "298 K": -5, "600 K": -124, "1000 K": -340}, "vibrational_entropy_J_per_K_mol_atoms": {"50 K": 1.8, "100 K": 7.9, "200 K": 20.0, "298 K": 28.7, "600 K": 45.4, "1000 K": 58.0}, "isochoric_heat_capacity_J_per_K_mol_atoms": {"50 K": 4.7, "100 K": 13.3, "200 K": 20.7, "298 K": 22.9, "600 K": 24.4, "1000 K": 24.7}, "isochoric_specific_heat_at_298_K_J_per_g_K": 0.359, "mean_on_site_force_constant_N_per_m": {"Fe": 197, "Ga": 129, "Ge": 135}, "rms_displacement_along_one_axis_at_298_K_Å": {"Fe": 0.063, "Ga": 0.081, "Ge": 0.077}, "rms_displacement_along_one_axis_at_0_K_Å": {"Fe": 0.038, "Ga": 0.042, "Ge": 0.041}, "rms_displacement_by_axis_at_298_K_Å": {"Fe": {"c": 0.066, "perpendicular to c": 0.061}, "Ga": {"c": 0.104, "perpendicular to c": 0.067}, "Ge": {"c": 0.06, "perpendicular to c": 0.085}}}, "structure": {"cell": {"a": 4.986, "c": 4.05}, "sites": [["Fe", "3f", 0.5, 0, 0], ["Ga", "1a", 0, 0, 0], ["Ge", "2d", "1/3", "2/3", 0.5]], "relaxed_in": "r²SCAN", "starting_structure": "a calculated one, made by putting other elements into a structure from the Materials Project or the Crystallography Open Database and relaxing it with the learned potential PET-OMat"}, "ground_state": {"method": "r²SCAN", "program": "dft", "energy_above_hull_meV_per_atom": 1, "magnetic_order": "antiferromagnetic"}, "notes_on_the_results": {"notes": ["The zone's boundary is listed only where a wave doubles the cell. The softest mode there has 55% of its kinetic energy on Fe and 45% on Ga, and moves the atoms mostly perpendicular to c. Ga moves furthest.", "The spectrum has no gap wider than 6 cm⁻¹.", "The forces are those of its calculated antiferromagnetic order at 0 K."]}, "run_times": {"this_property": ["r²SCAN single point, 43 runs (spin-polarised): from 11 s (12 atoms, 864 k-points) to 16 min (48 atoms, 216 k-points) on 16 vCPUs, summing to 4.2 h.", "phonopy, phonon spectrum and thermal properties from given force constants (6 atoms): 2 s on 4 vCPUs (AMD EPYC).", "phonopy, phonon density of states from given force constants (6 atoms): 3 s on 4 vCPUs (AMD EPYC).", "phonopy, phonon dispersion from given force constants (6 atoms): 2 s on 4 vCPUs (AMD EPYC).", "Together these used 67 vCPU-hours."]}}